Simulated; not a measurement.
{"property": "core-level binding energies and their shifts (XPS)", "surface": "hydroxylated monoclinic HfO₂(-111), with 2.3 terminal OH and 2.3 bridging OH per nm²", "species": "SiH2(NMe2)2 (bis(dimethylamino)silane), adsorbed whole. Its Si is bonded to 1 O of the surface; 2 of its H are each bonded to 1 Hf of the surface; 1 of its N is bonded to 1 Hf of the surface. Within the slab 1 Hf–O bond opened and 1 Hf–O bond formed.", "structure_from": "r²SCAN+rVV10 in our DFT code relaxed it, after a search with a learned potential. It's the lowest structure found in which the adsorbate stays whole, and its reactions, which may lead lower, weren't searched for. In that functional it lies at -1.52 eV from the clean slab and the free adsorbate.", "series": ["Core levels after adsorption of the dimethylaminosilanes on hydroxylated monoclinic HfO₂(-111), with 2.3 terminal OH and 2.3 bridging OH per nm², changing the number of amino groups", "Core levels after adsorption of the disubstituted silanes, SiH2X2, on hydroxylated monoclinic HfO₂(-111), with 2.3 terminal OH and 2.3 bridging OH per nm², changing the group X", "Core levels after adsorption of SiH2(NMe2)2 on hydroxylated crystalline oxides, changing the oxide", "Core levels after adsorption of SiH2(NMe2)2 on the metals, nitrides and oxides that meet in selective deposition, changing the surface", "Core levels after adsorption of SiH2(NMe2)2 on monoclinic HfO₂(-111), changing how the surface is ended"], "slab": "The slab was cut from the bulk crystal, with 3 trilayers, of which the lowest is held. Water was split on it, at places that were sought with the learned potential PET-MAD and ranked in r²SCAN+rVV10. Its back has the same ending, which is held too. Here its cell has 26 H, 78 O, 36 Hf, Si, 4 C and 2 N in all, on 1.31 nm², which makes 0.76 of the added species per nm². A terminal OH can lean over to bridge two Hf at almost no change of energy, so an adsorbate can move it. On the like face of ZrO₂ every OH is bridging.", "definition": "A binding energy is the energy that takes one electron out of that atom's core shell, with the other electrons relaxed and the nuclei held, as in the main line of an X-ray photoelectron spectrum (XPS). It counts from the clean face's vacuum level, with the substrate's own lines held where they are on the clean face, as spectra are aligned in practice. A measured spectrum counts from the sample's Fermi level, and so lies several eV lower, so it's the distances between the lines here, the substrate's included, that compare with one. A shift is this line less the other, so that a positive one is a higher binding energy. Its initial-state part is the change in the depth of the shell's Kohn–Sham level without a hole, and its final-state part is the rest, which is negative where the hole is better screened. Satellites, multiplets and vibrations are left out.", "method": "Plane-wave PAW DFT in VASP 6.6.1, in r²SCAN, HSE06 and PBEsol, all on that one structure, with a cutoff of 450 eV, real-space projectors, Gaussian smearing of 0.05 eV, the Γ point, and the Coulomb kernel cut off across the vacuum. The PAW files are H, O, Hf_sv_GW, Si_GW, C and N_GW. Each energy is the difference of two self-consistent total energies, with and without the hole (ΔSCF). The hole is spherical and has no spin, and the rest of the core is frozen. The runs have no spin. The electron leaves the slab. Our own classical correction turns the thin slab, with a hole in every cell, into a thick solid with one hole. It treats the hole as a charge in a layered dielectric (after Komsa and Pasquarello, Phys. Rev. Lett. 110, 095505, 2013), whose permittivity is the slab's own answer to a field in r²SCAN. With a hole the bands' fillings are held, with few or no empty bands, so VASP's warnings of too few bands and of their order are expected. The energy is minimised until a step gains under 3 meV, or for at most 16 steps (twice, if those still gain over 30), in PBEsol from the ground state's orbitals, and then in each other functional from the last one's. That aims at the state which grows out of the ground state, though where the hole pulls an empty level down, electrons can drift into it. Charges are Bader's, from critic2, and count the hole's own. They're only a rough guide to a shift, since a hole makes its atom's basin swell, and the border between two atoms of one element moves easily. So a species' gain of Bader electrons overstates what the hole draws from the slab, most of all where its atom is bonded to the surface. A bond here is a distance within about 0.4 Å of the sum of two covalent radii.", "scale": "The calculation gives only differences, so each functional is made to match one measured line of each element, which no shift depends on: Si 2p3/2 at 107.1 eV in SiH4 gas (our estimate from the 107.3 eV that Ozaki et al., 2016 give for Si 2p, which we take for the doublet's centre); N 1s at 405.52 eV in NH3 gas (as given by Jana and Herbert, 2023); C 1s at 290.84 eV in CH4 gas (as given by Wang and Chong, 2025); Hf 4f7/2 at 14.2 eV from the Fermi level in hafnium (as given by the X-Ray Data Booklet), with HSE06 made to match r²SCAN on HfCl4 gas instead; O 1s at 539.9 eV in H2O gas (as given by Ozaki et al., 2016). ", "known_errors": "Our lab check was on OH, water and small molecules on oxides, half of them on TiO₂. r²SCAN missed 14 measured shifts between two lines of one element in one sample by 0.30 eV on average, or 11% of their mean size (HSE06 by 0.31 eV and PBEsol by 0.29 eV), and by 1.1 at most, and had the right sign in 14 of the 14 of 0.2 eV or more. It missed 4 distances between lines of unlike elements by 0.34 eV on average, or 0.16% (HSE06 by 0.26 eV and PBEsol by 0.53 eV), and by 0.5 at most. That met our own marks. It had no case like this one, with such a species on this sort of substrate, so these values' errors may be larger. A transition metal's own line in a compound is less sure: r²SCAN missed 6 measured shifts of Ti, Cr, Fe and Co between gases by 0.45 eV on average, or 18% (HSE06 by 0.30 eV). The scale of Hf is set in a metallic crystal, and carries over to other materials less well. On such scales r²SCAN's binding energies of gases were off from measurements by -0.1 to +0.1 eV for Sn, -1.2 to -0.3 eV for Ti, -1.1 to -0.3 eV for Cr, +0.3 to +0.4 eV for Fe and +0.2 to +0.9 eV for Co (at most 0.3%), and no other element was tested. A distance between such a line and another element's has that error too, and shifts between like compounds should be surer. On the molecules by which we chose the PAW files, r²SCAN's shifts differed on average from those of all-electron PySCF, whose whole core relaxes, by 0.18 eV for Si (7%; 6 molecules; 0.11 eV in the final-state part alone), 0.04 eV for N (1%; 8 molecules; 0.02 eV in the final-state part alone), 0.05 eV for C (1%; 10 molecules; 0.03 eV in the final-state part alone), 0.04 eV for Hf (2%; 3 molecules; 0.25 eV in the final-state part alone) and 0.03 eV for O (2%; 8 molecules; 0.05 eV in the final-state part alone). In tests on a few insulators and semiconductors, a line moved by 0.03 eV on average and 0.16 at most with the holes twice as far apart, at the same coverage (21 holes, in PBEsol); by 0.03 eV on average and 0.10 at most with a thicker slab (9 holes, in PBEsol); by 0.01 eV on average and 0.08 at most with a finer k-mesh (15 holes, in PBEsol); by 0.03 eV on average and 0.13 at most with a cutoff of 600 eV and exact projectors (9 holes, in r²SCAN). Between our thin slabs of one compound, the distance of the substrate's own lines from each other varies by up to about 0.4 eV (0.7 in SrTiO₃). No shift of a surface species from a free molecule was checked against measurements, and such a one also has the error of the face's vacuum level. The lines are for this coverage, and include the field of the species in the other cells. In three PBEsol tests outside metals, a quarter of the coverage moved a line by 0.14 to 0.37 eV, or 14 to 27% of the species' change to the vacuum level. A line also depends on its structure: bonds 0.02 Å shorter moved one molecule's Hf 4f by 0.22 eV.", "not_calculated": "The lines of 1 further sort of atom in or beside the species.", "substrate": {"about": "Its own lines are of a hole on one atom near the clean slab's middle, which is only 5 Å under its outermost atoms, moved by their initial-state shifts to the mean of that element's atoms there.", "binding_energy_eV": {"Hf 4f7/2": {"r²SCAN": 21.33, "HSE06": 21.31, "PBEsol": 20.97}, "O 1s": {"r²SCAN": 535.2, "HSE06": 535.2, "PBEsol": 535.35}}, "standard_deviation_of_those_atoms'_levels_in_r²SCAN_eV": {"Hf": 0.05, "O": 0.21}, "electronic_permittivity_in_the_slab's_middle_in_r²SCAN": 4.5, "change_of_the_vacuum_level_from_the_clean_face's_in_r²SCAN_eV": -0.32}, "lines": [{"line": "Si 2p3/2", "atom": "Si1", "which_is": "Si in SiH2(NMe2)2, bonded to 2 H and 2 N, and to O of the surface", "atoms_like_it_with_itself": 1, "bond_lengths_ang": {"H": [1.57, 1.62], "N": [1.71, 1.82], "surface O": [1.72]}, "height_over_the_clean_face's_outermost_heavy_atom_ang": 0.3, "binding_energy_eV": {"r²SCAN": 106.16, "HSE06": 106.27, "PBEsol": 106.02}, "shifts": [{"from": "free SiH2(NMe2)2's Si bonded to 2 H and 2 N", "eV": {"r²SCAN": -0.18, "HSE06": -0.1, "PBEsol": -0.27}, "initial-state_part_in_r²SCAN_eV": 1.34, "final-state_part_in_r²SCAN_eV": -1.52}], "in_r²SCAN": {"bader_charge_without_and_with_the_hole_e": [2.97, 2.59], "species'_gain_of_bader_electrons_with_the_hole": 0.32, "correction_for_the_hole's_images_already_included_eV": 2.61}}, {"line": "N 1s", "atom": "N2", "which_is": "N in SiH2(NMe2)2, bonded to 2 C and Si, and to Hf of the surface", "atoms_like_it_with_itself": 1, "bond_lengths_ang": {"C": [1.48, 1.49], "Si": [1.82], "surface Hf": [2.44]}, "height_over_the_clean_face's_outermost_heavy_atom_ang": 0.4, "binding_energy_eV": {"r²SCAN": 403.8, "HSE06": 403.9, "PBEsol": 403.92}, "shifts": [{"from": "free SiH2(NMe2)2's N bonded to 2 C and Si", "eV": {"r²SCAN": -0.19, "HSE06": -0.13, "PBEsol": -0.23}, "initial-state_part_in_r²SCAN_eV": 1.33, "final-state_part_in_r²SCAN_eV": -1.52}], "in_r²SCAN": {"bader_charge_without_and_with_the_hole_e": [-1.51, -1.32], "species'_gain_of_bader_electrons_with_the_hole": 0.22, "correction_for_the_hole's_images_already_included_eV": 2.61}}, {"line": "C 1s", "atom": "C3", "which_is": "C in SiH2(NMe2)2, bonded to 3 H and N", "atoms_like_it_with_itself": 4, "bond_lengths_ang": {"H": [1.09, 1.1, 1.1], "N": [1.45]}, "height_over_the_clean_face's_outermost_heavy_atom_ang": 2.2, "binding_energy_eV": {"r²SCAN": 290.46, "HSE06": 290.5, "PBEsol": 290.43}, "shifts": [{"from": "free SiH2(NMe2)2's C bonded to 3 H and N", "eV": {"r²SCAN": -0.79, "HSE06": -0.77, "PBEsol": -0.81}, "initial-state_part_in_r²SCAN_eV": 0.19, "final-state_part_in_r²SCAN_eV": -0.98}], "in_r²SCAN": {"bader_charge_without_and_with_the_hole_e": [0.39, -0.75], "species'_gain_of_bader_electrons_with_the_hole": 0.13, "range_of_the_like_atoms'_initial-state_shifts_from_this_one_eV": [-0.02, 0.18], "correction_for_the_hole's_images_already_included_eV": 2.88}}, {"line": "N 1s", "atom": "N4", "which_is": "N in SiH2(NMe2)2, bonded to 2 C and Si", "atoms_like_it_with_itself": 1, "bond_lengths_ang": {"C": [1.45, 1.45], "Si": [1.71]}, "height_over_the_clean_face's_outermost_heavy_atom_ang": 1.7, "binding_energy_eV": {"r²SCAN": 403.29, "HSE06": 403.34, "PBEsol": 403.43}, "shifts": [{"from": "free SiH2(NMe2)2's N bonded to 2 C and Si", "eV": {"r²SCAN": -0.7, "HSE06": -0.69, "PBEsol": -0.72}, "initial-state_part_in_r²SCAN_eV": 0.55, "final-state_part_in_r²SCAN_eV": -1.25}], "in_r²SCAN": {"bader_charge_without_and_with_the_hole_e": [-1.55, -1.32], "species'_gain_of_bader_electrons_with_the_hole": 0.17, "correction_for_the_hole's_images_already_included_eV": 2.78}}, {"line": "Hf 4f7/2", "atom": "Hf5", "which_is": "surface Hf bonded to 6 O, and to N of the species", "atoms_like_it_with_itself": 1, "bond_lengths_ang": {"O": [1.99, 2.09, 2.14, 2.17, 2.18, 2.32], "species N": [2.44]}, "height_over_the_clean_face's_outermost_heavy_atom_ang": -2.0, "binding_energy_eV": {"r²SCAN": 21.7, "HSE06": 21.72, "PBEsol": 21.32}, "shifts": [{"from": "the substrate's own line", "eV": {"r²SCAN": 0.37, "HSE06": 0.41, "PBEsol": 0.35}, "initial-state_part_in_r²SCAN_eV": 0.37, "final-state_part_in_r²SCAN_eV": 0.0}], "in_r²SCAN": {"bader_charge_without_and_with_the_hole_e": [2.63, 2.75], "correction_for_the_hole's_images_already_included_eV": 2.37}}, {"line": "O 1s", "atom": "O6", "which_is": "surface O bonded to 3 Hf, and to Si of the species", "atoms_like_it_with_itself": 1, "bond_lengths_ang": {"Hf": [2.21, 2.25, 2.32], "species Si": [1.72]}, "height_over_the_clean_face's_outermost_heavy_atom_ang": -1.4, "binding_energy_eV": {"r²SCAN": 536.02, "HSE06": 536.04, "PBEsol": 536.09}, "shifts": [{"from": "the substrate's own line", "eV": {"r²SCAN": 0.81, "HSE06": 0.84, "PBEsol": 0.74}, "initial-state_part_in_r²SCAN_eV": 0.48, "final-state_part_in_r²SCAN_eV": 0.33}], "in_r²SCAN": {"bader_charge_without_and_with_the_hole_e": [-1.5, -0.91], "correction_for_the_hole's_images_already_included_eV": 2.44}}, {"line": "Hf 4f7/2", "atom": "Hf7", "which_is": "surface Hf bonded to 6 O and H", "atoms_like_it_with_itself": 2, "bond_lengths_ang": {"O": [1.99, 2.04, 2.13, 2.14, 2.2, 2.25], "H": [2.02]}, "height_over_the_clean_face's_outermost_heavy_atom_ang": -1.7, "binding_energy_eV": {"r²SCAN": 21.31, "HSE06": 21.3, "PBEsol": 20.95}, "shifts": [{"from": "the substrate's own line", "eV": {"r²SCAN": -0.02, "HSE06": -0.01, "PBEsol": -0.02}, "initial-state_part_in_r²SCAN_eV": -0.07, "final-state_part_in_r²SCAN_eV": 0.05}], "in_r²SCAN": {"bader_charge_without_and_with_the_hole_e": [2.6, 2.73], "range_of_the_like_atoms'_initial-state_shifts_from_this_one_eV": [0.0, 0.24], "correction_for_the_hole's_images_already_included_eV": 2.38}}, {"line": "Hf 4f7/2", "atom": "Hf8", "which_is": "surface Hf bonded to 7 O", "atoms_like_it_with_itself": 1, "bond_lengths_ang": {"O": "2.01 to 2.26"}, "height_over_the_clean_face's_outermost_heavy_atom_ang": -1.6, "binding_energy_eV": {"r²SCAN": 21.24, "HSE06": 21.22, "PBEsol": 20.9}, "shifts": [{"from": "the substrate's own line", "eV": {"r²SCAN": -0.08, "HSE06": -0.08, "PBEsol": -0.07}, "initial-state_part_in_r²SCAN_eV": -0.23, "final-state_part_in_r²SCAN_eV": 0.15}], "in_r²SCAN": {"bader_charge_without_and_with_the_hole_e": [2.68, 2.83], "correction_for_the_hole's_images_already_included_eV": 2.37}}], "agreement_of_the_functionals": {"shifts_whose_sign_they_agree_on": 6, "shifts_whose_sign_they_disagree_on": 0, "other_shifts_within_0.1_eV_of_zero_in_one_or_more": 2, "their_mean_span": "0.06 eV, or 16% of the shifts' mean size"}, "clean_face's_top_atoms'_binding_energies_in_r²SCAN_eV": ["O bonded to H and Hf, 0.0 Å deep: 535.96", "Hf bonded to 7 O, 1.9 Å deep: 21.28", "Hf bonded to 7 O, 2.2 Å deep: 21.59", "O bonded to H and 2 Hf, 0.6 Å deep: 536.22", "O bonded to 3 Hf, 1.3 Å deep: 534.75", "O bonded to 3 Hf, 1.2 Å deep: 535.15", "Hf bonded to 6 O, 1.9 Å deep: 21.52", "O bonded to 4 Hf, 2.8 Å deep: 535.51", "O bonded to 3 Hf, 2.0 Å deep: 534.75", "O bonded to 3 Hf, 1.7 Å deep: 535.11", "O bonded to 3 Hf, 3.2 Å deep: 535.19"], "structure": {"about": "In Å, with z along the outward normal. The atoms with lines are numbered, and the rest of the species and the slab's nearest atoms follow.", "cell_ang": [[11.87, 0.0, 0.0], [-4.945, 11.033, 0.0], [0.0, 0.0, 25.0]], "atoms": ["Si1 0.00 0.00 0.00", "N2 -1.76 0.44 0.10", "C3 1.53 -1.33 1.92", "N4 1.03 -0.08 1.37", "Hf5 -2.11 0.41 -2.32", "O6 0.09 -0.03 -1.72", "Hf7 1.00 2.02 -2.00", "Hf8 -5.21 1.63 -1.95", "H -0.15 -1.56 -0.05", "H 0.34 1.58 -0.14", "C 1.71 1.05 1.97", "H 1.04 -2.19 1.47", "H 2.61 -1.43 1.74", "H 1.36 -1.37 3.00", "H 2.79 0.98 1.81", "H 1.37 1.99 1.53", "H 1.52 1.08 3.04", "C -2.56 -0.55 0.87", "C -1.98 1.75 0.76", "H -3.62 -0.28 0.80", "H -2.42 -1.55 0.47", "H -2.25 -0.53 1.92", "H -1.57 1.73 1.78", "H -3.05 1.93 0.81", "H -1.50 2.57 0.21", "O -3.97 -0.21 -2.02", "O 2.23 3.55 -2.31", "H -4.87 2.61 0.38", "O -5.20 1.76 0.06", "O 1.93 0.96 -3.48", "O -3.14 2.21 -2.14", "O -0.82 1.97 -3.11", "O -6.43 -0.06 -1.53", "O -1.61 -1.60 -2.88", "O 2.70 1.16 -1.02", "O -5.59 3.75 -1.72", "O -2.41 0.37 -4.48", "O -0.12 3.85 -1.51", "Hf 0.46 -2.15 -2.20", "O -5.11 1.32 -4.14", "O -3.72 -2.72 -0.93", "O -7.21 2.06 -2.90", "H 3.21 1.91 -0.60", "O -0.79 -3.69 -1.49", "H -4.01 -3.49 -0.43", "O 2.45 -1.51 -2.02", "O -2.97 4.79 -0.96", "Hf -1.91 3.80 -2.57", "H -7.09 3.13 0.11"]}, "run_times": ["the ground state of a slab in VASP, in PBEsol and then r²SCAN and then HSE06, with its answer to a field (147 atoms): 3,852 s on 16 vCPUs (AMD EPYC).", "a core hole of a slab in VASP, in PBEsol and then r²SCAN and then HSE06, 8 runs (147 atoms): 1,726 to 3,019 s each on 16 vCPUs (AMD EPYC, Intel Xeon)."]}